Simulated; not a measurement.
{"formula": "ZnGeAsP", "space_group": "Cc", "property": "point defect", "of": {"defect": "C on As's site"}, "method": {"name": "r²SCAN supercell at one k-point, searched from several starting structures in PBEsol, corrected for its size, and set against HSE06's band edges", "program": "VASP 6.6.1, with our DFT code for the band edges and the permittivity, and pydefect 0.10.1 for the correction", "known_error": "Twenty-four acceptors' levels were 0.26 eV from measured ones on average, and mostly too deep; formation energies were 0.5 eV off for Schottky and Frenkel pairs, nearly all in halides, and a like calculation of neutral oxygen vacancies was 0.8 eV off."}, "notes": ["Charges from +1 to −1 were calculated, in a supercell of 48 atoms whose images lie 10.3 Å apart. There, at one mean-value k-point, away from Γ, VASP relaxed ten defect structures with PBEsol, and then, with r²SCAN, the best at each charge that the defect held. A relaxation stops, often at its first step in the second functional, once it is predicted to gain under 4 meV more in the first or 8 meV in the second, and that gain is counted. One that runs out of steps may have up to 50 meV left. The size correction (after Kumagai and Oba) uses a static permittivity of 13.3 to 13.7 by axis.", "Only the nearest neighbours are listed, so longer bonds may be left out.", "The remaining notes are on the crystal's structure and ground state.", "The gap in r²SCAN is typically 20 to 30% too narrow, by our tests."], "caution": "Some of these results are doubtful; see the notes after them.", "structure": {"cell": {"a": 7.87, "b": 7.863, "c": 6.72, "beta": 125.5}, "sites": [["Zn", "4a", 0, 0.1345, 0], ["Ge", "4a", 0.0136, 0.3798, 0.5001], ["As", "4a", 0.1341, 0.1245, 0.7501], ["P", "4a", 0.1317, 0.3781, 0.2505]], "relaxed_in": "r²SCAN", "starting_structure": "a calculated one from the Open Quantum Materials Database"}, "values": {"host_band_gap_eV": 1.61, "stable_charges": [0, -1], "transition_levels": [{"charges": "0/-1", "above_valence_band_eV": 0.03, "below_conduction_band_eV": 1.58, "kind": "shallow acceptor"}], "formation_energy_with_fermi_level_at_valence_band_top_eV": {"0": 2.69, "-1": 2.72}, "formation_energy_with_fermi_level_in_mid_gap_eV": 1.91, "growth_for_these_energies": {"favours_the_defect": "most", "chemical_potentials_from_elements_at_0_K_eV": {"C": 0.0, "As": -0.4}, "in_equilibrium_with": ["elemental C", "elemental Ge", "solid ZnGeAs₂ from the Materials Project", "solid ZnGeP₂ from the Materials Project", "solid Zn₃P₂ from the Materials Project"]}}, "ground_state": {"method": "r²SCAN", "program": "our DFT code", "energy_above_hull_meV_per_atom": 3, "magnetic_order": "none"}, "notes_on_the_results": {"notes": ["Aligned by the mean electrostatic potential, HSE06's valence-band top lies 0.23 eV below r²SCAN's, and its conduction-band bottom 0.21 eV above r²SCAN's, whose gap is 1.17 eV with the supercell's settings. Unless it is said below, a deep level stays put while those edges move, so its depth changes by that edge's shift.", "The level (0/−1) is shallow: no deeper state of its hole was found by a search that began in PBEsol, and a hydrogen-like model with a calculated band mass of 0.34 free-electron masses binds it by roughly 0.025 eV.", "At a charge of −1, it has 2 Ge at 2.00 Å and 2 Zn at 2.08 Å, where As had 2 Ge at 2.43 Å and 2 Zn at 2.45 Å.", "These energies put the crystal 3 meV per atom above its competing phases of other formulas, which is within the functional's error, so it is taken as level with them, which narrows the chemical potentials' range or fixes them.", "These numbers aren't settled, and are only for information. With the Fermi level at the valence-band top, the formation energy came out at 4.11 eV at a charge of +1."]}, "run_times": {"this_property": ["Our DFT code, r²SCAN single point (8 atoms, 60 k-points): 8 s on 4 vCPUs (AMD EPYC).", "Our DFT code, HSE06 single point with band energies (8 atoms, 100 k-points, bands at 3 k-points): 98 s on 16 vCPUs (AMD EPYC).", "Our DFT code, r²SCAN single point with band energies (8 atoms, 128 k-points, bands at 4 k-points): 13 s on 4 vCPUs (AMD EPYC).", "Our DFT code, r²SCAN DFPT Γ-point phonons, permittivity and Born charges with their ground state (8 atoms, 128 k-points, 432-point k-mesh for the density and further k-points of its own for the field's response): 1.7 min on 16 vCPUs (AMD EPYC).", "pydefect, finite-size charge corrections, 9 runs: 2 to 4 s each on 4 vCPUs (AMD EPYC), summing to 22 s.", "Its runs, timed or not, include those on the perfect crystal, and any on an element, but not those behind its hull of competing phases."]}}